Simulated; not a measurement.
{"step": "Ta(CH3)2* → Ta(CH3)* + CH3*", "face": "Al₃Ta(110)", "about": "Part of a network of reactions for the thermal atomic layer deposition of Al3Ta on itself. The slab was cut from the crystal at rev-vdW-DF2's lattice (a = 3.846, c = 8.550 Å), and is 8.1 Å thick, with its lowest 57% of atoms held and Al outermost. In rev-vdW-DF2 it had the lowest surface energy of 23 endings of 9 low-index faces that aren't polar, each in its smallest cell, at chemical potentials midway between those of the film's equilibria with its two neighbouring solids. In rev-vdW-DF2's tests of this slab with Cl, CO and an adatom, a finer k-mesh than the energies' moved an energy of adsorption by up to 0.01 eV (0.7%), a wider cell (where the site was the same) by 0.01 eV (0.6%), and more held layers by 0.04 eV (2.3%), where the percentages are of those energies' mean size.", "method": "Plane-wave PAW DFT in our DFT code. rev-vdW-DF2 made the structures and vibrations, from starts that learned potentials proposed, and r²SCAN+rVV10, optB88-vdW and RPBE are single points on those structures. optB88-vdW is close kin to rev-vdW-DF2, so their agreement shows little, and RPBE has no dispersion, so it binds large fragments too weakly. A star marks what is adsorbed. Each fragment is alone in its cell on a clean face, where a film that grows is crowded and rough. Energies are electronic, with no zero-point energy unless they say so. The slab is Al66Ta18, with its lowest 48 atoms held, in a cell of 1.40 nm² by 25 Å, with a dipole correction. Its k-mesh is 2×2 shifted for structures and 3×3 for energies, which are extrapolated from a Gaussian smearing of 0.2 eV. Each energy had a search for lower electronic states. rev-vdW-DF2's also tested for a magnet, and the other methods have spin only where it found one. Wavenumbers are with the slab held still, so by the reduced mass the stretch of a bond to one of its atoms is too low, by up to about half where that atom is much the lighter. Reactants and products are each at their lowest found, and apart, from runs that aren't among those timed here. Atoms count as bonded within 1.22 times the sum of their covalent radii plus 0.1 Å, and hollows of different stacking aren't told apart.", "search": "The learned potential PET-MAD began 18 scans and 40 guesses with the bonds half made, and refined the lowest, which it also tried at 24 other places. Another learned potential climbed from 32 copies of the lowest tops. DFT tried 5 of the lowest paths, and a lower one may exist. Moves between sites and conformers are taken to be faster than the step. One calculator jumped between all these structures, which is the likely cause of any warning on its trajectory's energy.", "known_errors": ["Against 15 barriers of small molecules on Ru, Rh, Ir and NiAl, derived from measurements (three are those of functionals that match molecular beams, one of them RPBE), the mean absolute error was 0.41 eV (46% of the mean size) in rev-vdW-DF2, 0.50 (55%) in r²SCAN+rVV10, 0.35 (39%) in optB88-vdW and 0.16 (18%) in RPBE. On average rev-vdW-DF2 put the 7 from the gas 0.56 eV (77%) too low, the 5 splittings on the surface 0.29 eV (31%) too low and the 3 recombinations 0.28 eV (22%) too high. In rev-vdW-DF2, 29 differences between them of over 0.2 eV (0.87 on average) were 58% off, and 86% had the right sign. So rev-vdW-DF2 missed our pass mark (0.2 eV and 25%, with differences under 50% off and 85% right in sign). RPBE met it. Trends between faces are barely tested. No measured case had a halogen, a precursor or a large ligand, or was on Mo or a silicide.", "In all 26 whole reactions that were checked against tabulated enthalpies (of metal halides, carbonyls and RuO₄), all four methods put the way from the gaseous precursor to the film too far uphill, by a mean 1.6 to 1.9 eV a molecule (47% to 57% of the mean size). Their spread doesn't show this error, and how it's shared among the steps is unknown.", "A random 162 steps were searched again on PET-MAD alone, about three times as hard and from another seed. In rev-vdW-DF2 its top was over 0.1 eV lower (about 14% of a typical barrier) in 24, and that much higher in 11. Only 10 of the lower ones were converged saddles that lead to the products, and those were at most 0.5 eV lower.", "As a test of the program alone, VASP made r²SCAN+rVV10 single points on the same structures for 1099 steps of smaller fragments without spin. Its barriers differed from our DFT code's by a mean 0.004 eV (0.6% of their mean size), and by at most 0.03."], "outcome": "The top is a saddle that was converged on DFT's forces, with a negative curvature along its mode. DFT relaxations from its two sides gave the structures before and after it. Those could stop at 0.05 eV/Å, so either may be a shelf and no true minimum.", "top_above_the_reactants_eV": {"rev-vdW-DF2": 0.84, "r²SCAN+rVV10": 0.87, "optB88-vdW": 0.81, "RPBE": 0.86, "range": "0.06 eV, 7% of their mean size (0.06 eV without RPBE)"}, "reaction_energy_eV": {"rev-vdW-DF2": 0.53, "r²SCAN+rVV10": 0.65, "optB88-vdW": 0.49, "RPBE": 0.47, "range": "0.18 eV, 34% of their mean size (0.16 eV without RPBE)", "signs": "agree"}, "rates": {"about": "By transition-state theory, at kT/h over the highest in free energy of the top and the two sides, with no tunnelling, diffusion or count of equivalent paths. Where two fragments meet, a constant is per site, and is to be multiplied by both coverages. The adsorbate's atoms vibrate harmonically on a rigid slab, with imaginary modes and those under 50 cm⁻¹ raised to that, which understates the entropy of what is loosely bound.", "°C": [200, 300, 400], "forward": {"rev-vdW-DF2_zero_point_change_to_the_top_eV": -0.02, "rev-vdW-DF2_prefactor_over_the_top_at_300_°C_per_s": "3.1e+12", "log10_rate_constant_per_s": {"rev-vdW-DF2": [3.7, 5.3, 6.3], "r²SCAN+rVV10": [3.4, 5.0, 6.1], "optB88-vdW": [4.0, 5.5, 6.6], "RPBE": [3.5, 5.1, 6.2], "range": [0.6, 0.5, 0.5], "range_without_RPBE": [0.6, 0.5, 0.5]}}, "backward": {"rev-vdW-DF2_zero_point_change_to_the_top_eV": -0.02, "rev-vdW-DF2_prefactor_over_the_top_at_300_°C_per_s": "7.5e+11", "log10_rate_constant_per_s": {"rev-vdW-DF2": [8.8, 9.3, 9.7], "r²SCAN+rVV10": [9.8, 10.2, 10.4], "optB88-vdW": [8.7, 9.3, 9.7], "RPBE": [8.0, 8.7, 9.2], "range": [1.8, 1.5, 1.2], "range_without_RPBE": [1.1, 0.9, 0.7]}}}, "in_rev-vdW-DF2": {"apart": {"Ta(CH3)2*": "Ta to 4 Al and 1 Ta", "Ta(CH3)*": "Ta to 5 Al and 1 Ta", "CH3*": "C to 1 Al"}, "along_the_path": {"before": {"eV_against_the_top_on_the_structures_mesh": -0.38, "parting_Ta1–C6_Å": 2.2, "bonded": "Ta to 5 Al and 1 Ta; C to 1 Al"}, "top": {"eV_against_the_top_on_the_structures_mesh": 0.0, "parting_Ta1–C6_Å": 3.27, "bonded": "Ta to 3 Al and 1 Ta; C to 1 Al"}, "after": {"eV_against_the_top_on_the_structures_mesh": -0.26, "parting_Ta1–C6_Å": 4.63, "bonded": "Ta to 5 Al and 1 Ta; C to 1 Al"}}, "at_the_top": {"bonds_to_the_slab_Å": {"Ta1–Al(s)": [2.62, 2.62, 2.81], "Ta1–Ta(s)": [2.72], "C6–Al(s)": [2.03]}, "own_bonds_Å": {"Ta1–C2": 2.15, "C2–H3": 1.11, "C2–H4": 1.11, "C2–H5": 1.1, "C6–H7": 1.13, "C6–H8": 1.1, "C6–H9": 1.1}, "bader_charge_e": -1.34, "bader_charges_e": {"Ta1": -0.1, "C2": -0.49, "H3": -0.01, "H4": 0.0, "H5": 0.01, "C6": -0.66, "H7": -0.1, "H8": 0.0, "H9": 0.0}, "work_function_eV": {"clean": 4.01, "with_it": 4.0}, "d_band_centre_of_the_bonded_atoms_when_clean_eV": 0.47, "largest_move_of_a_slab_atom_Å": 0.36, "wavenumbers_cm-1": "24 70 87 110 123 132 143 154 172 377 414 439 543 551 619 1109 1170 1336 1338 1365 1385 2659 2836 2911 2933 3003 3011", "structure_Å": "Ta1 0.00 0.00 1.20; C2 -1.45 0.07 2.78; H3 -1.14 -0.80 3.40; H4 -1.23 0.99 3.36; H5 -2.54 0.01 2.64; C6 2.54 1.72 2.33; H7 1.85 0.86 2.56; H8 2.12 2.59 2.85; H9 3.48 1.42 2.83; Ta(s) -1.21 -0.04 -1.24; Al(s) 1.50 0.03 -1.18; Al(s) 0.18 -2.37 0.09; Al(s) 0.14 2.32 -0.01; Al(s) 2.79 2.03 0.35"}}, "doubts": ["Some of these results are doubtful; see the notes after them."], "notes_on_the_results": {"doubts": ["On a rigid slab the saddle has no imaginary mode, so its lowest one is left out of the rates."]}, "run_times": ["a search for a fragment's poses with the learned potential PET-MAD (93 atoms): 374 s on 16 vCPUs (AMD EPYC).", "a search for a step's saddles with the learned potential PET-MAD (93 atoms): 977 s on 16 vCPUs (AMD EPYC).", "rev-vdW-DF2 search for a saddle and its ends in our DFT code, with the learned potential PET-MAD choosing the steps, 2 runs (93 atoms): 528 to 1,257 s each on 16 vCPUs (AMD EPYC).", "rev-vdW-DF2 relaxation of a slab in our DFT code (84 atoms): 35 s on 16 vCPUs (AMD EPYC).", "rev-vdW-DF2 single point on a slab in our DFT code, with a search for lower electronic states, 3 runs (84 to 93 atoms): 18 to 272 s each on 16 vCPUs (AMD EPYC).", "r²SCAN+rVV10 single point on a slab in our DFT code, with a search for lower electronic states, 2 runs (84 to 93 atoms): 126 to 267 s each on 16 vCPUs (AMD EPYC).", "optB88-vdW single point on a slab in our DFT code, with a search for lower electronic states, 2 runs (84 to 93 atoms): 29 to 60 s each on 16 vCPUs (AMD EPYC).", "RPBE single point on a slab in our DFT code, with a search for lower electronic states, 2 runs (84 to 93 atoms): 28 to 60 s each on 16 vCPUs (AMD EPYC, Intel Xeon).", "searches for saddles and their ends with a learned potential, and not DFT (93 atoms): 11 s on one shared H100.", "rev-vdW-DF2 force constants of an adsorbate by finite differences in our DFT code, 2 runs (93 atoms): 422 to 520 s each on 16 vCPUs (AMD EPYC)."]}